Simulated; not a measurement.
{"formula": "Ca2InN2", "space_group": "C2/m", "property": "magnetic ground state among collinear orders", "method": {"name": "r²SCAN", "program": "dft", "known_error": "On metals with no moment on V to Ni or in an f shell in our tests, it told rightly whether a magnet has a net moment or is an antiferromagnet in 4 of 7, gave moments to 7 of 18 that have no magnetic order, and made weak magnets' moments several times too large. Its competing phases and elements may have used any of our builds. Put on one zero, their energies agreed within 0.13 meV per atom in nine of ten, but about one magnetic run in fifty ended in another state."}, "notes": ["The moments are spins alone, and a site's is that within a sphere whose radius is about 0.4 of its atom's shortest bond.", "A label such as Ca1 counts that element's sites, in the structure's order."], "caution": "Some of these results are doubtful; see the notes after them.", "values": {"magnetic_order": "antiferromagnetic", "kind_of_order_is_decided_in_this_method": true, "net_moment_μB_per_formula_unit": 0.0, "site_moments_μB": {"Ca1": [0.02, -0.02], "Ca2": [0.01, -0.01], "N1": [0.01, -0.01], "N2": [0.03, -0.03]}, "list_of_orders": [{"order": "the ground state's order (spins opposed in half of the Ca1–N2 pairs at 2.49 Å and all of the Ca1–Ca1 pairs at 4.96 Å)", "energy_meV_per_magnetic_atom": -8.0}, {"order": "spins opposed in half of the N1–N2 pairs at 3.54 Å and 1/3 of the N1–N1 pairs at 3.56 Å", "energy_meV_per_magnetic_atom": -7.4}, {"order": "spins opposed in half of the N1–N2 pairs at 3.54 Å and 2/3 of the N1–N1 pairs at 3.56 Å", "energy_meV_per_magnetic_atom": -4.9}, {"order": "parallel spins", "energy_meV_per_magnetic_atom": 0}]}, "structure": {"cell": {"a": 11.209, "b": 4.973, "c": 6.895, "beta": 114.93}, "sites": [["Ca", "4i", 0.0174, 0, 0.2419], ["Ca", "4i", 0.334, 0, 0.9225], ["In", "4i", 0.3474, 0, 0.3927], ["N", "4i", 0.1747, 0, 0.0976], ["N", "4i", 0.489, 0, 0.7238]], "relaxed_in": "r²SCAN", "starting_structure": "a calculated one from the Alexandria database"}, "ground_state": {"method": "r²SCAN", "program": "dft", "energy_above_hull_meV_per_atom": 111}, "notes_on_the_results": {"notes": ["By their coarse meshes of k-points, the list's energies can be several meV off.", "Spins are opposed in half of the Ca1–N2 pairs at 2.50 Å and in none of the Ca1–Ca1 pairs at 3.19 Å. Each spin is spread over several atoms or lies between them. The spin density's absolute value adds up to 0.60 μB per formula unit, and the moments within atomic spheres, without their signs, to 0.08. The state that counts as parallel spins has a net moment of 0.40 μB per formula unit. DFT often gives a metal weak moments that the real one lacks, so this one's may not be real.", "This is the lowest state found from 17 collinear starts. The list's distances and energies, per magnetic atom, are from rougher runs with fewer k-points, on the structure relaxed from parallel spins. With the two compared states relaxed and with the full k-points, this state lies 12.1 meV per magnetic atom below parallel spins. Most of the moment lies outside the spheres of the atoms that count as magnetic, so these energies aren't couplings between those atoms' spins. The list leaves out the starts that lost their opposed spins, or that were compared only on other k-points, and some higher states. The atoms that count as magnetic here are half of the Ca and half of the N.", "In its magnetic order, a distortion strains the crystal by up to 0.3% and shifts atoms by up to 0.08 Å, which is averaged out in the structure that is given. Before that averaging, Ca1 has 4 N at 2.36 to 2.53 Å.", "The ground state's bands, in r²SCAN, touch or overlap only slightly, and that functional can close a real gap."]}}